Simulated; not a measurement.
{"formula": "LaOBr", "space_group": "P4/nmm", "property": "relaxed structure and ground state", "method": {"name": "BEEF-vdW", "program": "VASP 6.6.1", "in_general": "The crystal is relaxed with density functional theory in VASP, a plane-wave PAW code, using BEEF-vdW, a nonlocal van der Waals functional that was trained on molecules, solids and surfaces, with spin. DFT starts from a learned potential's guess (PET-MAD or PET-OMat) where that lies near the starting structure, and from the starting structure too where the guess goes far. A few collinear magnetic orders are tried wherever a moment survives, and the relaxation keeps the starting symmetry unless such an order lowers it. All this is at 0 K, for perfectly ordered crystals, without zero-point energy, spin–orbit coupling or a Hubbard U. VASP gives the energies, forces and stresses, and our own optimiser moves the atoms and the cell, with the stress corrected for the finite cutoff."}, "structure": {"origin_choice": 2, "cell": {"a": 4.116, "c": 8.687}, "sites": [["La", "2c", 0.25, 0.25, 0.1415], ["O", "2a", 0.75, 0.25, 0], ["Br", "2c", 0.25, 0.25, 0.6698]], "relaxed_in": "BEEF-vdW", "starting_structure": "a measured one from the Crystallography Open Database", "before_relaxation": {"space_group": "P4/nmm", "origin_choice": 2, "cell": {"a": 4.159, "c": 7.392}, "sites": [["La", "2c", 0.25, 0.25, 0.1622], ["O", "2a", 0.75, 0.25, 0], ["Br", "2c", 0.25, 0.25, 0.6349]]}}, "values": {"volume_Å3_per_atom": 24.53, "density_g_per_cm3": 5.3, "formation_energy_eV_per_atom": -3.043, "band_gap_eV": 3.75, "least_direct_gap_eV": 3.75, "magnetic_order": "none"}, "measured": ["Measured at an unlisted temperature: a = 4.159 Å and c = 7.392 Å (Haeuseler and Jung, Materials Research Bulletin 21, 1291, 1986; COD 1530049). The relaxed volume is 15.1% larger. In the measured cell, the relaxed fractional coordinates put every atom within 0.26 Å of its measured place."], "notes_on_the_results": {"notes": ["Relaxed LaOBr: space group P4/nmm, 6 atoms in the primitive cell, 24.53 Å³ per atom, 5.30 g/cm³", "Neighbours: La has 4 O at 2.40 Å and 4 Br at 3.34 Å [1 more Br at 4.10 Å]. O has 4 La at 2.40 Å. Br has 4 La at 3.34 Å. The shortest La–La distance is 3.81 Å.", "The strongest bonds, judged by their lengths, form layers, and the shortest contact between those is Br–Br at 4.14 Å.", "Formation energy: −3.043 eV per atom, from double hcp La (space group P6_3/mmc), O₂ molecules and solid Br₂ (space group Cmce).", "Magnetism: no moments survive from a start with parallel spins.", "Band gap (BEEF-vdW): 3.75 eV, direct, at Γ."]}, "run_times": {"this_calculation": ["VASP, BEEF-vdW single point (6 atoms, 36 k-points, spin-polarised, light settings): 33 s on 16 vCPUs (Intel Xeon).", "The learned potential PET-OMat, finite-difference Hessian to precondition DFT's relaxation, 3 runs (6 atoms): 7 to 8 s each on 4 vCPUs (Intel Xeon), summing to 23 s.", "VASP, BEEF-vdW relaxation, 3 runs (6 atoms): from 92 s (75 k-points, 3 steps) to 3.7 min (36 k-points, 7 steps) on 16 vCPUs (AMD EPYC), summing to 7.5 min.", "VASP, BEEF-vdW single point with band energies (6 atoms, 64 k-points, bands at 66 k-points): 64 s on 16 vCPUs (AMD EPYC).", "Together these used 2.4 vCPU-hours."]}}